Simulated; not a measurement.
{"material": "amorphous La₈₃Hf₁₇ oxide", "nominal_atomic_percent": {"Hf": 6.58, "La": 32.11, "O": 61.32}, "how_its_cells_were_made": "The learned potential PET-MAD-S 1.6 cooled 6 melts of about 100 atoms (starting temperature 3500 to 4400 K) at 83 to 260 K/ps, with its pressure corrected to DFT's, to 45% of their starting temperature, and then to 300 K in a few ps. VASP, in r²SCAN+rVV10 without spin, then relaxed each glass's atoms and volume at 0 K. Springs kept the hot anions from pairing. So fast a quench leaves more disorder than a real glass has, and the composition may really crystallise or unmix.", "cells": 6, "density": {"method": "The volume that VASP's r²SCAN+rVV10 gave after the learned potential's quench.", "known_error": "It was 4% from the measured density (root mean square) in 45 oxide glasses and dense films.", "g_per_cm3": 6.83}, "thermal_conductivity": {"method": "Calculated by the harmonic theory of Allen and Feldman, in r²SCAN+rVV10 without spin, by our plane-wave PAW DFT code. That relaxed each cell's atoms again at its volume, to 0.003 eV/Å, and found its force constants by perturbation theory, at 500 eV and Γ. They were interpolated to 4×4×4 wavevectors, with the long-ranged forces of the Born charges. A mode's diffusivity sums its couplings to the others by the heat flux, and we gave that sum's delta function a Gaussian's standard deviation of 0.81 to 0.84 meV, which is four spacings of the lower half of the modes. The modes have Bose–Einstein statistics, and the structure is frozen at every temperature. Anharmonicity, the long free paths of sound waves, any electrons' heat and a film's interfaces are left out.", "known_error": "It usually reads low, and it failed its check on films. For about 55 bulk oxide glasses at room temperature, it gave a median 0.8 of the measured value, and 0.65 to 1.1 for eight in ten. About a quarter of those were measured as diffusivities, which we multiplied by our own heat capacities. For 19 oxide and nitride films the median was 0.8 too, but that range was 0.5 to 1.6, and it predicted the changes between one laboratory's films no better than assuming none. In–Zn and In–Ga–Zn oxides read 0.45 to 0.75, and no oxide of Hf or Zr could be checked. Other temperatures are nearly unchecked, and the cold values can be much lower still, as Si₃N₄'s was at 100 K.", "numerical_tests": "In tests on three to fourteen oxide cells each, other k-points, a higher cutoff or HSE06 moved the value at 300 K by under 2%. Twice the atoms moved Al₂O₃'s by 2%, and SiO₂'s by −1 ± 8%. VASP's force constants, with our own sum, agreed within 3% in two cells.", "cautions": ["Some of these results are doubtful; see the notes after them."], "at_300_k_w_per_m_k": 0.763, "its_standard_error_over_the_cells": 0.01, "by_cell_at_300_k_w_per_m_k": {"1": 0.717, "2": 0.8, "3": 0.767, "4": 0.768, "5": 0.743, "6": 0.784}, "thermal_diffusivity_at_300_k_mm2_per_s": 0.35, "by_temperature_w_per_m_k": {"100 K": 0.452, "150 K": 0.587, "200 K": 0.672, "250 K": 0.727, "300 K": 0.763, "400 K": 0.805, "500 K": 0.826, "600 K": 0.839}, "notes_on_the_results": {"cautions": ["In cell 6, the Bragg reflections are near or over our limit for a glass, so there may be some crystalline order.", "In cells 1 and 3, some interpolated modes away from Γ are imaginary, and are left out."]}}, "minimum_thermal_conductivity": {"method": "Cahill and Pohl's formula, for comparison, with the speeds of sound from Voigt's averages of VASP's r²SCAN+rVV10 elastic constants. For those a learned potential proposed how the ions follow a strain.", "known_error": "For about 75 oxides and nitrides, the value at 300 K was a median 1.0 times the measured one, and 0.7 to 1.6 for eight in ten. Such cells' Young's moduli average about a fifth under the measured ones, so the speeds are probably a tenth low.", "longitudinal_and_transverse_speeds_km_per_s": [4.43, 2.2], "at_300_k_w_per_m_k": 0.71, "at_high_temperature_w_per_m_k": 0.77}, "thermodynamics": {"method": "Our harmonic sums over the same r²SCAN+rVV10 modes of our DFT code, at constant volume.", "known_error": "They weren't checked against measurements. They leave out anharmonicity, expansion, the glass transition and the configurational entropy.", "heat_capacity_j_per_g_k": {"100 K": 0.163, "150 K": 0.228, "200 K": 0.271, "250 K": 0.3, "300 K": 0.319, "400 K": 0.341, "500 K": 0.353, "600 K": 0.36}, "vibrational_entropy_at_300_k_j_per_k_and_mole_of_atoms": 26.0, "zero_point_energy_mev_per_atom": 50.4}, "vibrations": {"method": "Our sums over the same harmonic r²SCAN+rVV10 modes and Allen–Feldman diffusivities of our DFT code, with the cells pooled. A participation ratio is 1 where all atoms share a mode's energy equally.", "known_error": "They weren't checked against measurements. In four cells of various glasses, VASP's wavenumbers agreed within about 5 cm⁻¹ (root mean square). So small a cell describes the lowest band poorly, and overstates a localised mode's participation ratio.", "columns": ["per cent of the modes", "their mean diffusivity in mm²/s", "per cent of the conductivity at 300 K", "their mean participation ratio at Γ", "per cent of the infrared intensity at Γ, by the Born charges of every cell"], "by_wavenumber_per_cm": {"0 to 50": [3.4, 0.721, 8.3, 0.24, 0.4], "50 to 100": [12.1, 0.492, 19.9, 0.28, 1.9], "100 to 150": [13.2, 0.422, 18.3, 0.31, 4.5], "150 to 200": [11.6, 0.316, 11.7, 0.39, 10.5], "200 to 250": [10.0, 0.248, 7.6, 0.38, 19.2], "250 to 300": [10.3, 0.293, 8.8, 0.36, 27.4], "300 to 350": [9.7, 0.305, 8.2, 0.34, 17.3], "350 to 400": [7.7, 0.271, 5.4, 0.32, 6.5], "400 to 450": [5.6, 0.238, 3.2, 0.28, 3.6], "450 to 500": [4.8, 0.282, 3.0, 0.29, 2.8], "500 to 550": [5.1, 0.311, 3.3, 0.29, 2.9], "550 to 600": [3.5, 0.292, 1.9, 0.22, 1.8], "600 to 650": [1.2, 0.193, 0.4, 0.11, 0.6], "650 to 700": [1.4, 0.015, 0.0, 0.07, 0.3], "700 to 750": [0.4, 0.007, 0.0, 0.04, 0.2], "750 to 800": [0.1, 0.006, 0.0, 0.02, 0.0]}}, "dielectric_response": {"method": "Perturbation theory in r²SCAN+rVV10 by our DFT code, on a shifted 2×2×2 mesh, with the ions' part from the harmonic modes at Γ. One soft mode can dominate that part in a cell, so these are medians over every cell.", "known_error": "These weren't themselves checked against measurements. In 356 oxide cells both constants were a median 2% above those of a method in VASP, whose static constant erred by about 25% against measured oxides. That one was 1.6 to 1.8 times too high for five of nine films with much La or Zr, and only 0.4 to 0.6 of the four highest measured constants, those of Nb₂O₅, SrTa₂O₆, LaLuO₃ and a bismuth borate.", "electronic_dielectric_constant": 4.39, "static_dielectric_constant": 27.1, "mean_born_charges_e": {"Hf": 4.69, "La": 4.11, "O": -2.65}}, "notes_on_the_results": {"remarks": ["2 of the 6 melts showed Bragg peaks at first, and ended amorphous only when cooled again, faster."]}, "run_times": ["r²SCAN+rVV10 relaxation, perturbation theory with a field and Allen–Feldman sums in our DFT code, 6 runs (98 to 101 atoms): 601 to 988 s each on 16 vCPUs (AMD EPYC)."]}